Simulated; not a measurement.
{"formula": "MgCo4Si6", "space_group": "I-42m", "property": "electric field gradients and quadrupole couplings", "method": {"name": "r²SCAN", "program": "dft", "known_error": "In our tests on 74 crystals, 83 quadrupole couplings of various elements lay typically 10% from the measured ones, and within 25% four times in five, though small ones can be far off."}, "notes": ["The gradients are for atoms at rest. Vzz is the tensor's principal value of largest size. A coupling is the size of eQVzz/h, for the isotope's tabulated quadrupole moment Q (Stone, IAEA, INDC(NDS)-0833, 2021). A site's number counts its element's sites in the structure's order.", "The remaining notes are on the crystal's structure and ground state.", "r²SCAN puts the magnetic metals Cr, Fe and Co too low in energy beside many of their compounds, so one that has been made can seem unstable, most of all where that element is among its competing phases."], "caution": "Some of these results are doubtful; see the notes after them.", "structure": {"cell": {"a": 5.88, "c": 8.314}, "sites": [["Mg", "2a", 0, 0, 0], ["Co", "8i", 0.1817, 0.1817, 0.419], ["Si", "4c", 0, 0.5, 0], ["Si", "8i", 0.1675, 0.1675, 0.7022]], "relaxed_in": "r²SCAN", "starting_structure": "a calculated one from the Alexandria database"}, "values": {"sites": {"Mg": {"Vzz_1e21_V_per_m2": 2.08, "asymmetry": 0.0, "isotope": "25Mg", "quadrupole_coupling_size_MHz": 10.0, "highest_NQR_line_MHz": 3.0}, "Co": {"Vzz_1e21_V_per_m2": -3.06, "asymmetry": 0.45, "Vzz_axis": "at 48° to its shortest bond (to Si)", "isotope": "59Co", "quadrupole_coupling_size_MHz": 31.0, "highest_NQR_line_MHz": 6.52}, "Si1": {"Vzz_1e21_V_per_m2": 6.72, "asymmetry": 0.64}, "Si2": {"Vzz_1e21_V_per_m2": -6.88, "asymmetry": 0.15}}}, "ground_state": {"method": "r²SCAN", "program": "dft", "energy_above_hull_meV_per_atom": 81, "magnetic_order": "none"}, "notes_on_the_results": {"notes": ["By Löwdin's projections, Co's d orbitals hold 8.12 electrons, and dxy + dx²−y² − (dxz + dyz)/2 − dz² is −0.15, with z along the axis of Vzz. These counts move charge from anions to cations, so they compare only between sites with like neighbours, and to about 0.03 electron. A positive imbalance makes Vzz more positive, but uneven p orbitals, which aren't counted, often outweigh it.", "At Mg, Si1 and Si2, a coarser mesh of k-points may change the gradient by up to a quarter, or by 0.04 × 10²¹ V/m² where it is small."]}, "run_times": {"this_property": ["r²SCAN single point with electric field gradients (11 atoms, 11×11×11 k-mesh): 23 s on 16 vCPUs (Intel Xeon).", "r²SCAN single point with electric field gradients (11 atoms, 600 k-points): 36 s on 4 vCPUs (Intel Xeon).", "r²SCAN single point (11 atoms, 600 k-points): 32 s on 4 vCPUs (Intel Xeon).", "Together these used 11 vCPU-minutes."]}}